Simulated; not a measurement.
{"formula": "PbV(PO4)2", "space_group": "C2/m", "property": "Bader charges", "method": {"name": "r²SCAN+U (U = 1 eV on V), with Bader's analysis of the density", "program": "our DFT code", "known_error": "In our tests on over 100 crystals, our DFT code's and VASP's mean charges of an element differed by 0.01 e in the median, and by about 0.3 e at most, in perchlorates, where our DFT code's match a calculation with all the electrons."}, "notes": ["Sites are numbered by element in the order of the structure's list, and are given only where an element's atoms differ by 0.05 e or more.", "A Bader charge is not an oxidation state: in a salt it's usually smaller, and in an alloy it also counts how the atoms share the space.", "Our own script averages the atoms' charges, and gives any maximum of the density on a bond between two like atoms of a non-metal or metalloid to those atoms.", "The values leave out spin–orbit coupling.", "The remaining notes are on the crystal's structure and ground state.", "r²SCAN+U can choose the wrong magnetic order, or give one to a crystal that really has none.", "A U can give moments to a compound with one d electron that really has none, as it does the metal SrVO₃, and VO₂, whose ions really pair."], "values": {"mean_charges_e": {"Pb": 1.59, "V": 2.33, "P": 3.88, "O": -1.46}, "charges_of_unlike_sites_e": {"O1": -1.38, "O2": -1.53, "O3": -1.47}, "mean_basin_volumes_Å3": {"Pb": 21.7, "V": 6.8, "P": 2.8, "O": 14.9}}, "structure": {"cell": {"a": 8.01, "b": 5.207, "c": 7.432, "beta": 94.33}, "sites": [["Pb", "2a", 0, 0, 0], ["V", "2c", 0, 0, 0.5], ["P", "4i", 0.3671, 0, 0.7145], ["O", "4i", 0.2257, 0, 0.5601], ["O", "4i", 0.3061, 0, 0.9017], ["O", "8j", 0.0265, 0.2564, 0.3102]], "relaxed_in": "r²SCAN+U (U = 1 eV on V)", "starting_structure": "a calculated one from the Open Quantum Materials Database"}, "ground_state": {"method": "r²SCAN+U", "program": "our DFT code", "energy_above_hull_meV_per_atom": 0, "magnetic_order": "antiferromagnetic"}, "run_times": {"this_property": ["Our DFT code, r²SCAN+U single point with Bader charges (24 atoms, 128 k-points, spin-polarised): 70 s on 16 vCPUs (Intel Xeon)."]}}